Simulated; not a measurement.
{"subject": "Diffusion of Si along the coincidence interface of Ir(111) with N-terminated wurtzite AlN(000-1)", "series": ["Solutes and the host's own atoms diffusing along the coincidence interface of Ir(111) with N-terminated wurtzite AlN(000-1), in which the moving element changes", "Diffusion of Si along interfaces of Ir (fcc), in which the liner or cap changes"], "method": "Plane-wave PAW r²SCAN, at a cutoff of 570 eV, with no spin–orbit coupling, zero-point energy, tunnelling or entropy. The periodic cell has 141 sites and one defect, 9.4 Å from its images. Its size is fixed, as are the atoms at its second interface, 13.2 Å away through the Ir and 10.3 Å on the other side. The perfect crystal's cell has 108 sites, and meshes that are about as dense. A learned potential proposed the defect's forms and the hops between them, some of several atoms at once, from 4.5 Å into the Ir, where heights are negative, to 1.0 Å beyond the interface. The guest wasn't tried on the sites of the AlN or inside that, where it may lie lower. An optimiser of ours then relaxed on r²SCAN's forces the forms that might be lowest, and the forms and saddles of the lowest routes, aiming at 0.03 eV/Å, on 6 k-points and with a Gaussian smearing of 0.25 eV. Those runs had no spin. Hops in which atoms pass from site to site in a ring round the cell were left out. Each relaxed hop was traced from end to end, in steps that move no atom by more than about 1 Å, so a short one may have no points but its ends and its top. No frequencies were calculated. Each energy is a single point on 31 k-points, with a search for lower electronic states, extrapolated from a smearing of 0.15 eV. There the program solves a few k-points and interpolates to the rest, and the search's trials take a coarser mesh. The other methods are such single points on r²SCAN's deciding structures, on 31 k-points, scaled to their own volume of Ir: PBEsol (480 eV, lengths × 0.9959) and RPBE (480 eV, lengths × 1.011). Lengths, charges and moments are r²SCAN's. A route is a chain of hops that carries Si on without end, at least partly along the named direction, and its migration barrier is its highest point over that defect's lowest form. A guest and its vacancy or extra atom travel together, within about half the cell's width, so routes on which they part are left out. Each activation energy counts from the lowest state in its own cell, so where the interface binds the mover it can have a higher one than the crystal and still carry more. An activation energy adds the cost of forming that defect from the lowest state of Si in the same cell, with the host's atoms taken from or given to the perfect crystal.", "known_errors": "In random cases without a gap, a second search, twice as hard and on another potential, changed the easiest direction's value by 0.03 eV on average (2% of the mean value), and by over 0.1 eV in 4 of 32, and the other direction's by 0.02 eV on average (1% of the mean value), and by over 0.1 eV in 3 of 32. In tests, mostly of metals' grain boundaries, a new search in a cell of about twice the area changed the easiest direction's value by 0.15 eV on average (8% of the mean value), and by over 0.1 eV in 7 of 12, and the other direction's by 0.13 eV on average (6% of the mean value), and by over 0.1 eV in 3 of 11. One ordered boundary or interface at 0 K isn't a real one, which is more disordered and has many routes.", "lab_check": "This sort missed its lab check, of activation energies along wires' interfaces. Differences between liners or caps were off by 0.39 eV, or 128% of their measured size. Real liners and caps are often amorphous, and ours are crystals.", "clean_interface": {"method": "r²SCAN", "surface_cells_of_wire_and_partner": [4, 3], "angle_between_their_shortest_lattice_vectors_deg": 30.0, "wire_strain_percent": 0, "partner_principal_strains_percent": [1.0, 1.0], "wire_thickness_A": 13.2, "partner_thickness_A": 10.2, "wire_atoms_in_a_full_layer": 12, "wire_atoms_added_at_the_interface": -3, "wires_outer_layers": [{"atoms": 9, "spacing_from_the_partners_first_layer_A": 2.0}], "pairs_across_the_interface": {"Ir-Al": {"shortest_A": 3.0, "within_3.14_A": {"pairs_per_nm2": 23.4, "mean_A": 3.01}}, "Ir-N": {"shortest_A": 2.09, "within_2.54_A": {"pairs_per_nm2": 11.7, "mean_A": 2.09}}}, "work_of_parting_one_layer_within_the_wire_J_m2": 5.05, "found_by": "learned potentials' searches over translations and the number of the wire's atoms, with the lowest forms relaxed in r²SCAN. The orientation and termination were chosen, and the interface was kept sharp."}, "in_the_perfect_crystal": [{"defect": "Si on a site", "searched": {"PET-MAD": {"starts": 5, "forms": 1}, "r²SCAN": {"forms": 1}}, "forms": [{"form": "A", "Si": {"neighbours_A": {"Ir": [2.7, 2.7, 2.7, 2.7, 2.7, 2.7, 2.7, 2.7, 2.7, 2.7, 2.7, 2.7]}, "next_atom_beyond_those_A": 3.84, "Voronoi_volume_A3": 13.9, "from_the_nearest_Ir_site_A": 0.0, "Bader_charge_e": 1.0}, "over_the_lowest_form_eV": {"r²SCAN": 0.0}}], "lowest_form_over_the_lowest_state_of_Si_here_eV": {"r²SCAN": 0.0, "PBEsol": 0.0, "RPBE": 0.0}}, {"defect": "Si in place of Ir, with one Ir vacancy", "searched": {"PET-MAD": {"starts": 20, "forms": 4, "paths": 8}, "r²SCAN": {"forms": 3, "paths": 2}}, "forms": [{"form": "A", "Si": {"neighbours_A": {"Ir": [2.57, 2.57, 2.57, 2.58, 2.7, 2.7, 2.81, 2.81, 2.81, 2.81, 2.9]}, "next_atom_beyond_those_A": 3.66, "Voronoi_volume_A3": 15.2, "from_the_nearest_Ir_site_A": 0.22, "Bader_charge_e": 1.0}, "emptiest_Ir_site_before_it_was_emptied": {"neighbours_A": {"Ir": [2.72, 2.72, 2.72, 2.72, 2.72, 2.72, 2.72, 2.72, 2.72, 2.72, 2.72, 2.72]}, "next_atom_beyond_those_A": 3.84, "Voronoi_volume_A3": 14.2}, "nearest_atom_to_that_site_now_A": 2.5, "Si_to_that_A": 2.5, "over_the_lowest_form_eV": {"r²SCAN": 0.0}}, {"form": "B", "Si": {"neighbours_A": {"Ir": [2.63, 2.63, 2.64, 2.64, 2.64, 2.7, 2.7, 2.76, 2.76, 2.76, 2.76, 2.85]}, "next_atom_beyond_those_A": 3.75, "Voronoi_volume_A3": 14.0, "from_the_nearest_Ir_site_A": 0.13, "Bader_charge_e": 1.02}, "emptiest_Ir_site_before_it_was_emptied": {"neighbours_A": {"Ir": [2.72, 2.72, 2.72, 2.72, 2.72, 2.72, 2.72, 2.72, 2.72, 2.72, 2.72, 2.72]}, "next_atom_beyond_those_A": 3.84, "Voronoi_volume_A3": 14.2}, "nearest_atom_to_that_site_now_A": 2.67, "Si_to_that_A": 5.31, "over_the_lowest_form_eV": {"r²SCAN": 0.09}}], "lowest_form_over_the_lowest_state_of_Si_here_eV": {"r²SCAN": 1.51, "PBEsol": 1.73, "RPBE": 1.41}, "main_hops": [{"hop": 1, "between_forms": ["A", "A"], "atoms_that_move_A": [["Si", 2.29]], "Si_at_the_top": {"neighbours_A": {"Ir": [2.34, 2.35, 2.35, 2.35]}, "next_atom_beyond_those_A": 3.0, "Voronoi_volume_A3": 17.0, "Bader_charge_e": 1.72}, "top_over_its_two_ends_eV": {"r²SCAN": [0.1, 0.1]}, "top_over_the_lowest_form_eV": {"r²SCAN": 0.1}}, {"hop": 2, "between_forms": ["A", "A"], "atoms_that_move_A": [["Ir", 2.63]], "Ir_at_the_top": {"neighbours_A": {"Si": [2.27], "Ir": [2.48, 2.53, 2.69, 2.69, 2.79]}, "next_atom_beyond_those_A": 3.23, "Voronoi_volume_A3": 17.8, "Bader_charge_e": -0.45}, "top_over_its_two_ends_eV": {"r²SCAN": [1.7, 1.7]}, "top_over_the_lowest_form_eV": {"r²SCAN": 1.7}}], "lowest_route_in_any_direction": {"hops_in_a_repeat": 4, "repeat_A": 2.72, "highest_hop": 2, "migration_barrier_eV": {"r²SCAN": 1.7, "PBEsol": 1.88, "RPBE": 1.57}}}, {"defect": "Si as an interstitial, or on a site beside an interstitial Ir atom", "not_calculated": "The learned potential put this defect's forms, and any routes that it found, over 1 eV above another's."}], "at_the_interface": [{"defect": "Si on a site", "searched": {"PET-MAD": {"starts": 15, "forms": 3}, "r²SCAN": {"forms": 1}}, "forms": [{"form": "A", "Si": {"height_A": -0.9, "neighbours_A": {"N": [1.83]}, "next_atom_beyond_those_A": 2.41, "Voronoi_volume_A3": 15.1, "from_the_nearest_Ir_site_A": 0.22, "Bader_charge_e": 1.49}, "over_the_lowest_form_eV": {"r²SCAN": 0.0}}], "lowest_form_over_the_lowest_state_of_Si_here_eV": {"r²SCAN": 0.0, "PBEsol": 0.1, "RPBE": 0.0}}, {"defect": "Si in place of Ir, with one Ir vacancy", "not_calculated": "The learned potential put this defect's forms, and any routes that it found, over 1 eV above another's."}, {"defect": "Si as an interstitial, or on a site beside an interstitial Ir atom", "searched": {"PET-MAD": {"starts": 127, "forms": 14, "paths": 238}, "r²SCAN": {"forms": 4, "paths": 6, "further_tops_looked_at": 6}}, "forms": [{"form": "A", "Si": {"height_A": -1.37, "neighbours_A": {"Ir": [2.41, 2.41, 2.41, 2.45, 2.45, 2.45]}, "next_atom_beyond_those_A": 2.95, "Voronoi_volume_A3": 13.5, "from_the_nearest_Ir_site_A": 2.36, "Bader_charge_e": 1.62}, "over_the_lowest_form_eV": {"r²SCAN": 0.0}}, {"form": "B", "Si": {"height_A": -1.29, "neighbours_A": {"Ir": [2.34, 2.38, 2.39, 2.4, 2.49, 2.7], "N": [2.79]}, "next_atom_beyond_those_A": 3.05, "Voronoi_volume_A3": 14.3, "from_the_nearest_Ir_site_A": 0.69, "Bader_charge_e": 1.63}, "Ir_atom_farthest_off_a_site": {"height_A": -0.91, "neighbours_A": {"N": [2.18], "Si": [2.34]}, "next_atom_beyond_those_A": 2.57, "Voronoi_volume_A3": 14.2, "from_the_nearest_Ir_site_A": 1.68}, "Si_to_that_A": 2.34, "host_atoms_well_off_their_sites": 1, "over_the_lowest_form_eV": {"r²SCAN": 0.45}}], "lowest_form_over_the_lowest_state_of_Si_here_eV": {"r²SCAN": 0.0, "PBEsol": 0.0, "RPBE": 0.01}, "main_hops": [{"hop": 1, "between_forms": ["B", "B"], "atoms_that_move_A": [["Si", 2.81], ["Ir", 1.69], ["Ir", 1.65]], "Si_at_the_top": {"height_A": -1.3, "neighbours_A": {"Ir": [2.29, 2.3, 2.35, 2.41, 2.49]}, "next_atom_beyond_those_A": 2.81, "Voronoi_volume_A3": 14.3, "Bader_charge_e": 1.71}, "top_over_its_two_ends_eV": {"r²SCAN": [1.53, 1.53]}, "top_over_the_lowest_form_eV": {"r²SCAN": 1.98}}], "lowest_route_along_[-101]": {"hops_in_a_repeat": 3, "repeat_A": {"[-101]": 2.72, "[1-21]": 4.71}, "highest_hop": 1, "migration_barrier_eV": {"r²SCAN": 1.98, "PBEsol": 1.95, "RPBE": 1.85}}, "lowest_route_along_[1-21]": {"hops_in_a_repeat": 3, "repeat_A": {"[-101]": 2.72, "[1-21]": 4.71}, "highest_hop": 1, "migration_barrier_eV": {"r²SCAN": 1.98, "PBEsol": 1.95, "RPBE": 1.85}}}], "result": {"in the perfect crystal": {"carried_in_r²SCAN_by": "Si in place of Ir, with one Ir vacancy", "activation_energy_eV": {"r²SCAN": 3.21, "PBEsol": 3.61, "RPBE": 2.99}}, "along [-101]": {"carried_in_r²SCAN_by": "Si as an interstitial, or on a site beside an interstitial Ir atom", "activation_energy_eV": {"r²SCAN": 1.99, "PBEsol": 1.95, "RPBE": 1.86}}, "along [1-21]": {"carried_in_r²SCAN_by": "Si as an interstitial, or on a site beside an interstitial Ir atom", "activation_energy_eV": {"r²SCAN": 1.99, "PBEsol": 1.95, "RPBE": 1.86}}, "segregation_energy_eV_negative_if_bound": {"r²SCAN": -1.16, "PBEsol": -1.29, "RPBE": -1.11}, "easiest_top_over_the_lowest_state_in_the_perfect_crystal_eV": {"r²SCAN": 0.83, "PBEsol": 0.65, "RPBE": 0.75}, "easiest_direction_less_the_perfect_crystal_eV": {"r²SCAN": -1.23, "PBEsol": -1.66, "RPBE": -1.13}, "agreement": "The methods agree on the sign. In r²SCAN, PBEsol and RPBE the activation energy is lower along the interface. They span 0.53 eV, or 32% of the largest.", "with_the_segregation_energy_counted": {"about": "That difference plus the segregation energy is the change in the activation energy of the flux of Si, while it's dilute and in equilibrium with the perfect crystal. A strongly bound one soon fills its sites, and then gains less.", "easiest_direction_less_the_perfect_crystal_eV": {"r²SCAN": -2.39, "PBEsol": -2.95, "RPBE": -2.24}, "agreement": "The methods agree on the sign. In r²SCAN, PBEsol and RPBE that flux has a lower activation energy along the interface. They span 0.71 eV, or 24% of the largest."}, "log10_rates": {"about": "The common logarithm of (kT/h) exp(−E/kT), per second, with that activation energy as E. The prefactor is assumed, and entropies and correlation are left out, so it may be off by a few powers of ten.", "at_100_C": {"easiest direction": {"r²SCAN": -14.0, "PBEsol": -13.4, "RPBE": -12.2, "spread": 1.8}, "perfect crystal": {"r²SCAN": -30.5, "PBEsol": -35.9, "RPBE": -27.5, "spread": 8.4}}, "at_400_C": {"easiest direction": {"r²SCAN": -1.8, "PBEsol": -1.5, "RPBE": -0.8, "spread": 1.0}, "perfect crystal": {"r²SCAN": -10.9, "PBEsol": -13.9, "RPBE": -9.2, "spread": 4.7}}}}, "structures": {"of": "Si as an interstitial, or on a site beside an interstitial Ir atom, at the interface, relaxed in r²SCAN", "cell_A": [[8.1561, 4.7089, 0.0], [-8.1561, 4.7089, 0.0], [0.0, 0.0, 23.4527]], "interface_at_z_A": 11.73, "symbols": "N N N Al Al Al N N N Al Al Al N N N Al Al Al Ir Ir Ir Ir Ir Ir Ir Ir Ir Ir Ir Ir N N N Al Al Al N N N Al Al Al N N N Al Al Al N N N Al Al Al N N N Al Al Al N N N Al Al Al N N N Al Al Al N N N Al Al Al N N N Al Al Al Ir Ir Ir Ir Ir Ir Ir Ir Ir Ir Ir Ir Ir Ir Ir Ir Ir Ir Ir Ir Ir Ir Ir Ir Ir Ir Ir Ir Ir Ir Ir Ir Ir Ir Ir Ir Ir Ir Ir Ir Ir Ir Ir Ir Ir Ir Ir Ir Ir Ir Ir Ir Ir Ir Ir Ir Ir Si", "lowest_form_A": [[-0.91, 4.7, 20.17], [4.53, 1.56, 20.08], [1.81, 3.13, 20.09], [0.01, 3.1, 20.73], [2.68, 4.7, 20.73], [2.74, 1.59, 20.73], [-3.63, 9.41, 20.17], [1.81, 6.27, 20.08], [-0.91, 7.84, 20.09], [-2.7, 7.81, 20.73], [-0.04, 9.41, 20.73], [0.02, 6.3, 20.73], [1.81, 9.41, 20.17], [7.25, 6.27, 20.08], [4.53, 7.84, 20.09], [2.73, 7.81, 20.73], [5.4, 9.41, 20.73], [5.45, 6.3, 20.73], [0.44, 2.36, 23.18], [-0.91, 4.7, 23.17], [1.83, 4.71, 23.18], [3.16, 2.33, 23.18], [-2.28, 7.07, 23.18], [-3.63, 9.41, 23.17], [-0.89, 9.42, 23.18], [0.45, 7.04, 23.18], [3.16, 7.07, 23.18], [1.81, 9.41, 23.17], [4.55, 9.42, 23.18], [5.88, 7.04, 23.18], [-0.03, 3.13, 12.83], [0.01, 0.03, 12.74], [2.74, 1.54, 12.83], [-0.91, 4.71, 13.29], [4.54, 1.56, 13.32], [1.81, 3.14, 13.31], [-0.91, 4.71, 15.19], [4.54, 1.56, 15.21], [1.81, 3.13, 15.2], [-0.01, 3.14, 15.76], [2.73, 4.71, 15.76], [2.72, 1.56, 15.76], [-0.0, 3.14, 17.65], [2.73, 4.7, 17.65], [2.71, 1.56, 17.65], [-0.91, 4.7, 18.24], [4.53, 1.56, 18.2], [1.81, 3.13, 18.21], [-2.75, 7.84, 12.74], [-2.7, 4.73, 12.73], [0.02, 6.25, 12.74], [-3.62, 9.41, 13.29], [1.81, 6.28, 13.32], [-0.91, 7.84, 13.18], [-3.62, 9.41, 15.19], [1.81, 6.28, 15.21], [-0.91, 7.84, 15.12], [-2.71, 7.85, 15.75], [0.0, 9.4, 15.75], [-0.01, 6.28, 15.75], [-2.72, 7.85, 17.64], [0.0, 9.41, 17.64], [-0.01, 6.27, 17.64], [-3.62, 9.41, 18.24], [1.81, 6.28, 18.2], [-0.91, 7.84, 18.21], [2.69, 7.84, 12.73], [2.73, 4.73, 12.83], [5.45, 6.25, 12.73], [1.81, 9.41, 13.29], [7.24, 6.27, 13.32], [4.53, 7.84, 13.18], [1.81, 9.41, 15.19], [7.24, 6.27, 15.21], [4.53, 7.84, 15.12], [2.72, 7.85, 15.75], [5.44, 9.4, 15.75], [5.43, 6.28, 15.75], [2.72, 7.85, 17.64], [5.44, 9.4, 17.64], [5.43, 6.27, 17.64], [1.81, 9.41, 18.24], [7.25, 6.27, 18.2], [4.53, 7.84, 18.21], [1.82, 1.56, 1.92], [0.44, 3.91, 1.92], [-2.27, 3.93, 1.92], [4.53, 1.56, 1.94], [3.18, 0.76, 4.15], [1.81, 3.13, 4.11], [-0.92, 3.14, 4.15], [0.46, 0.79, 4.14], [1.81, 4.71, 6.34], [3.18, 2.35, 6.34], [0.45, 2.34, 6.34], [-0.92, 4.72, 6.33], [3.21, 3.91, 8.51], [4.54, 1.55, 8.62], [1.78, 1.54, 8.51], [0.44, 3.96, 8.51], [-0.56, 3.11, 10.78], [0.32, 0.53, 10.73], [3.02, 1.09, 10.78], [-0.9, 6.27, 1.92], [-2.28, 8.62, 1.92], [-4.99, 8.64, 1.92], [1.81, 6.27, 1.94], [0.45, 5.48, 4.14], [-0.91, 7.84, 4.12], [-3.64, 7.85, 4.14], [-2.26, 5.5, 4.14], [-0.91, 9.41, 6.35], [0.45, 7.06, 6.36], [-2.26, 7.06, 6.35], [-3.61, 9.42, 6.33], [0.46, 8.58, 8.59], [1.82, 6.29, 8.61], [-0.95, 6.3, 8.59], [-2.23, 8.66, 8.59], [-3.34, 7.86, 10.73], [-2.4, 5.27, 10.74], [0.3, 5.73, 10.73], [4.54, 6.27, 1.92], [3.16, 8.62, 1.92], [0.45, 8.64, 1.92], [7.25, 6.27, 1.94], [5.9, 5.48, 4.14], [4.53, 7.84, 4.13], [1.8, 7.84, 4.14], [3.18, 5.5, 4.15], [4.53, 9.41, 6.37], [5.89, 7.06, 6.37], [3.17, 7.06, 6.37], [1.81, 9.39, 6.33], [5.89, 8.6, 8.6], [7.23, 6.27, 8.62], [4.5, 6.28, 8.6], [3.19, 8.65, 8.6], [2.06, 7.83, 10.74], [2.98, 5.2, 10.78], [5.77, 5.71, 10.74], [1.81, 3.13, 10.36]], "top_of_the_easiest_route_A": [[-0.91, 4.7, 20.17], [4.53, 1.56, 20.08], [1.81, 3.13, 20.09], [0.01, 3.1, 20.73], [2.68, 4.7, 20.73], [2.74, 1.59, 20.73], [-3.63, 9.41, 20.17], [1.81, 6.27, 20.08], [-0.91, 7.84, 20.09], [-2.7, 7.81, 20.73], [-0.04, 9.41, 20.73], [0.02, 6.3, 20.73], [1.81, 9.41, 20.17], [7.25, 6.27, 20.08], [4.53, 7.84, 20.09], [2.73, 7.81, 20.73], [5.4, 9.41, 20.73], [5.45, 6.3, 20.73], [0.44, 2.36, 23.18], [-0.91, 4.7, 23.17], [1.83, 4.71, 23.18], [3.16, 2.33, 23.18], [-2.28, 7.07, 23.18], [-3.63, 9.41, 23.17], [-0.89, 9.42, 23.18], [0.45, 7.04, 23.18], [3.16, 7.07, 23.18], [1.81, 9.41, 23.17], [4.55, 9.42, 23.18], [5.88, 7.04, 23.18], [-0.17, 3.13, 12.8], [-0.14, -0.08, 12.83], [2.54, 1.67, 12.74], [-1.03, 4.7, 13.31], [4.36, 1.58, 13.25], [1.67, 3.23, 13.3], [-1.0, 4.71, 15.2], [4.43, 1.57, 15.17], [1.72, 3.18, 15.2], [-0.08, 3.15, 15.77], [2.66, 4.73, 15.77], [2.63, 1.59, 15.74], [-0.05, 3.15, 17.66], [2.69, 4.71, 17.66], [2.67, 1.57, 17.64], [-0.95, 4.71, 18.24], [4.49, 1.57, 18.2], [1.77, 3.14, 18.21], [-2.85, 7.84, 12.8], [-2.81, 4.78, 12.67], [-0.05, 6.21, 12.83], [-3.7, 9.43, 13.31], [1.75, 6.33, 13.34], [-1.02, 7.76, 13.33], [-3.68, 9.43, 15.2], [1.75, 6.31, 15.22], [-0.99, 7.82, 15.22], [-2.8, 7.84, 15.76], [-0.07, 9.4, 15.75], [-0.07, 6.26, 15.77], [-2.77, 7.85, 17.65], [-0.03, 9.41, 17.64], [-0.04, 6.26, 17.66], [-3.66, 9.42, 18.24], [1.78, 6.28, 18.2], [-0.94, 7.84, 18.21], [2.61, 7.9, 12.72], [2.67, 4.8, 12.81], [5.38, 6.26, 12.74], [1.7, 9.46, 13.26], [7.17, 6.24, 13.3], [4.46, 7.87, 13.16], [1.74, 9.44, 15.16], [7.19, 6.27, 15.2], [4.47, 7.86, 15.11], [2.67, 7.88, 15.74], [5.35, 9.42, 15.74], [5.37, 6.29, 15.74], [2.68, 7.87, 17.64], [5.4, 9.42, 17.64], [5.39, 6.28, 17.64], [1.78, 9.42, 18.24], [7.21, 6.27, 18.2], [4.5, 7.85, 18.21], [1.84, 1.55, 1.92], [0.45, 3.91, 1.93], [-2.25, 3.93, 1.93], [4.55, 1.56, 1.93], [3.22, 0.76, 4.13], [1.84, 3.13, 4.11], [-0.88, 3.14, 4.15], [0.49, 0.78, 4.14], [1.87, 4.69, 6.35], [3.26, 2.35, 6.31], [0.5, 2.35, 6.33], [-0.86, 4.7, 6.38], [3.25, 3.85, 8.61], [4.6, 1.53, 8.6], [1.89, 1.56, 8.42], [0.53, 3.91, 8.59], [-0.59, 3.11, 10.76], [-0.6, -0.83, 10.84], [2.24, 2.59, 10.76], [-0.88, 6.26, 1.92], [-2.26, 8.62, 1.92], [-4.97, 8.64, 1.92], [1.83, 6.26, 1.93], [0.49, 5.47, 4.16], [-0.88, 7.83, 4.12], [-3.6, 7.85, 4.14], [-2.22, 5.49, 4.14], [-0.86, 9.41, 6.35], [0.52, 7.04, 6.32], [-2.22, 7.05, 6.36], [-3.58, 9.41, 6.35], [0.54, 8.59, 8.48], [1.86, 6.23, 8.6], [-0.88, 6.27, 8.55], [-2.15, 8.64, 8.61], [-3.32, 7.85, 10.76], [-2.31, 5.3, 10.72], [0.28, 5.82, 10.78], [4.55, 6.27, 1.92], [3.18, 8.62, 1.92], [0.47, 8.64, 1.92], [7.26, 6.27, 1.94], [5.93, 5.47, 4.13], [4.57, 7.83, 4.13], [1.83, 7.83, 4.11], [3.21, 5.5, 4.14], [4.58, 9.4, 6.36], [5.93, 7.05, 6.36], [3.22, 7.04, 6.36], [1.87, 9.4, 6.31], [5.95, 8.58, 8.62], [7.3, 6.29, 8.59], [4.52, 6.28, 8.58], [3.26, 8.62, 8.56], [2.02, 7.81, 10.72], [3.04, 5.26, 10.77], [5.76, 5.75, 10.75], [1.13, 0.62, 10.42]]}, "run_times": ["search for forms and paths on the learned potential PET-MAD, 20 runs (107 to 142 atoms): 2 to 817 s each on 8 vCPUs (AMD EPYC, Intel Xeon).", "search for forms and paths on the learned potential PET-MAD, 2 runs (140 to 142 atoms): 2,367 to 7,437 s each on 16 vCPUs (AMD EPYC).", "force constants on the learned potential PET-MAD, from which DFT's optimiser starts, 10 runs (141 to 142 atoms): 41 to 106 s each on 8 vCPUs (AMD EPYC, Intel Xeon).", "r²SCAN relaxations of forms, paths and saddles in the DFT code, 14 runs (141 to 142 atoms): 12 to 103 s each on one H100.", "r²SCAN single point, with a search for lower electronic states, in the DFT code, 5 runs (108 to 142 atoms): 43 to 52 s each on one H100.", "PBEsol stresses of the perfect crystal, for its lattice, in the DFT code (1 atoms): 5 s on 16 vCPUs (AMD EPYC).", "PBEsol single point, with a search for lower electronic states, in the DFT code, 6 runs (107 to 142 atoms): 22 to 39 s each on one H100.", "RPBE stresses of the perfect crystal, for its lattice, in the DFT code (1 atoms): 5 s on 16 vCPUs (AMD EPYC).", "RPBE single point, with a search for lower electronic states, in the DFT code, 6 runs (107 to 142 atoms): 23 to 34 s each on one H100.", "r²SCAN single point, with a search for lower electronic states, in the DFT code, 2 runs (108 to 141 atoms): 47 to 49 s each on one H200.", "PBEsol single point, with a search for lower electronic states, in the DFT code, 2 runs (108 to 141 atoms): 20 to 21 s each on one H200.", "RPBE single point, with a search for lower electronic states, in the DFT code, 2 runs (108 to 141 atoms): 23 to 27 s each on one H200.", "r²SCAN relaxations of forms, paths and saddles in the DFT code, 5 runs (107 to 108 atoms): 547 to 1,290 s each on 8 vCPUs (AMD EPYC, Intel Xeon).", "r²SCAN single point, with a search for lower electronic states, in the DFT code, 4 runs (107 atoms): 375 to 404 s each on 16 vCPUs (AMD EPYC)."]}